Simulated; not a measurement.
{"formula": "SnO2", "crystal": "SnO2", "space_group": "P4_2/mnm", "property": "how much a point defect lowers the lattice thermal conductivity", "of": {"defect": "In on Sn's site", "site": "2a (0, 0, 0)", "charge": -1, "unpaired_electrons": 0, "guest's_distance_from_that_site_in_r²SCAN_Å": 0.0, "masses_amu": {"In": 114.8, "Sn": 118.7}, "1e20_per_cm3_as_percent_of_the_atoms": 0.12}, "series": ["Defects on Sn's site in SnO2, at a charge of −1, as scatterers of heat", "In on Sn's site in SnO2, at each charge, as a scatterer of heat", "In on Sn's site in different crystals, at a charge of −1, as a scatterer of heat"], "method": {"programs": "VASP 6.6.1 for the forces, phono3py 4.13 for three-phonon scattering and the Boltzmann equation, FourPhonon 1.3 for four-phonon scattering, and our own scripts for the sum over the three lowest branches, isotope scattering (by Tamura's formula), relaxations, force constants and T-matrix", "steps": ["The defect's spin and starting structure were taken from a separate search of ours in VASP, among several structures. By that search's energies in r²SCAN, set against HSE06's band edges, this is its stable charge for Fermi levels from 0.85 to 2.85 eV above the valence-band top, in a gap of 2.85 eV.", "It was relaxed in r²SCAN in supercells of 72 and 192 sites, and from r²SCAN's structure in HSE06 and in PBEsol in 72, each at that method's own lattice constants, in a uniform background charge. Its distances and stretching constants are given for the large supercell in r²SCAN, and for the small one in the other two.", "In each of those, force constants were calculated for the guest and its first neighbours, and for any far-moved or spin-bearing atoms and their neighbours, by moves of ±0.02 Å, with symmetry used for equivalent atoms. In r²SCAN's small supercell that was done for the nearest 9 atoms, out to about the second neighbours, and every method takes the outer ones' part from there. HSE06 and PBEsol take the change from the small supercell to the large one from r²SCAN. Further out, to about 9 Å, the change in the force constants comes from the defect's strain and the pure crystal's third-order constants.", "Each phonon's rate of scattering is the T-matrix's, which holds to all orders for one defect in an endless crystal (after Mingo and others, 2010). It's averaged over the defect's orientations, multiplied by the concentration, and added to the phonon's other rates. A rate that is given for a frequency is a weighted mean over the phonons within about 12% of it, each scaled to it as the fourth power (or within about 20% and as the square, for the pure crystal's). So near a sharp resonance it can be far from the rate at that very frequency. Mass and bonds interfere, so their separate parts don't add up to the whole. A resonance here is a frequency at which one scattering channel's phase shift rises through an odd multiple of π/2, where that channel scatters as strongly as it can. It may be sharp or very broad, and is counted only if the shift goes on by at least 0.1π before it falls back. The shifts are found with the crystal's spectrum smoothed over about 0.2% of its highest frequency, so a resonance that needs a sharper feature of that spectrum, such as a flat band's edge, isn't counted. In 200 tests on coarser grids of frequencies and wavevectors, 96% gave the same result within 3%. In the others the lowest resonance moved by up to 60%, or was found on only one grid.", "The pure crystal was relaxed in each method, at 0 K and with no thermal expansion. HSE06's was relaxed in r²SCAN with the hybrid's change in the forces and stress added, as found in a supercell of 72 atoms.", "Its harmonic force constants come from moving each atom by ±0.02 Å, in r²SCAN in a supercell of 192 atoms. HSE06's and PBEsol's are those, plus the method's own difference from r²SCAN in 72 atoms. Each supercell has one k-point, away from Γ, and a cutoff of 420 eV. The dipoles' long-range part has VASP's Born charges in PBEsol, and the electronic permittivity in r²SCAN from our DFT code. It's multiplied by 1.06 in HSE06 and 0.89 in PBEsol, as fitted to their distant force constants.", "Its third- and fourth-order constants were fitted to the forces in small, randomly shaken supercells, in r²SCAN and in PBEsol. HSE06 has no fit of its own. It takes r²SCAN's, with the third order multiplied by 1.00, the ratio of the two methods' cubic forces in one shaken supercell.", "The conductivity is the lattice's alone, with three-phonon, four-phonon and natural isotope scattering, and is a mean over directions unless one is named. Relaxation times were summed over a mesh of 7,225 wavevectors, except in the three lowest branches, which our own script summed over 6,000 distinct ones that crowd towards Γ. There the three- and four-phonon rates are interpolated, with the three-phonon ones near Γ calculated on meshes two and four times as fine. For longer waves than were calculated, both are taken to fall as the square of the frequency. What the full solution of the Boltzmann equation adds to the relaxation times' result was taken from a mesh of 1,053 wavevectors, and the tunnelling between branches was added."], "known_error": "This method missed our pass mark against measurements at 300 K. For 11 impurities that give few free carriers, r²SCAN's added thermal resistivity is typically off by a factor of 1.6, either way, where the mark was 1.5. The worst three are off by 2.5 to 3, and the conductivity itself typically by 22%. Of 21 pairs of their samples that differ clearly, 15 are in the right order. A twelfth impurity gave no result. No oxide is in that check. It's much worse for dopants that give free carriers. For five in Si, 3C-SiC and GaN, the measured added resistivity is typically four times r²SCAN's, and can be far more, probably because the carriers' own scattering is left out. So these values aren't those of a crystal with that many free carriers. The change in the force constants is cut off beyond the nearest atoms, in every method alike. Against r²SCAN's own forces for a frozen sound wave, on ten dopants, that put the bonds' part of the scattering off by about 10% in the middle of the acoustic band, and by a typical factor of 1.5 (2.7 at worst) at the lowest frequencies tested, either way. Against published calculations of 12 defects, r²SCAN's added resistivity is within 40% for nine. For three shallow dopants it's about two to four times smaller than theirs, which we haven't explained."}, "results": {"r²SCAN": {"mean_conductivity_at_300_K_without_free_carriers_W_per_m_K": {"pure": 47.4, "1e17 per cm³": 47.4, "1e18 per cm³": 47.4, "1e19 per cm³": 47.0, "1e20 per cm³": 44.3, "1e21 per cm³": 32.2}, "defects_per_cm3_that_lower_it_by": {"a tenth": 1.7e+20, "half": "over 1e21"}, "with_1e20_defects_per_cm3": {"fall_at_300_K_percent": 6.5, "added_thermal_resistivity_at_300_K_m_K_per_kW": 1.5, "conductivity_at_300_K_with_part_of_the_scattering_W_per_m_K": {"the change of mass alone": 47.4, "the change of the bonds alone": 44.0}, "other_conductivities_W_per_m_K": {"across c, at 300 K": {"pure": 41.5, "with_defects": 38.9}, "along c, at 300 K": {"pure": 59.2, "with_defects": 55.1}, "at 200 K": {"pure": 80.8, "with_defects": 72.5}, "at 400 K": {"pure": 33.2, "with_defects": 31.7}, "at 600 K": {"pure": 20.8, "with_defects": 20.2}, "with boundaries that limit free paths to 20 nm, at 300 K": {"pure": 12.1, "with_defects": 11.5}, "with boundaries that limit free paths to 100 nm, at 300 K": {"pure": 23.9, "with_defects": 22.1}, "with boundaries that limit free paths to 1000 nm, at 300 K": {"pure": 37.8, "with_defects": 34.9}}, "below_which_half_of_the_heat_is_carried_by_relaxation_times_at_300_K": {"frequency_THz": {"pure": 3.1}, "free_path_nm": {"pure": 80}}, "mean_scattering_rates_of_phonons_at_300_K_per_ns": {"1.5 THz": {"by_the_defects": 0.1, "by_their_mass_alone": 0.00094, "by_their_bonds_alone": 0.11, "in_the_pure_crystal": 15}, "2 THz": {"by_the_defects": 0.38, "by_their_mass_alone": 0.0035, "by_their_bonds_alone": 0.43, "in_the_pure_crystal": 26}, "3 THz": {"by_the_defects": 11, "by_their_mass_alone": 0.034, "by_their_bonds_alone": 13, "in_the_pure_crystal": 52}, "4 THz": {"by_the_defects": 15, "by_their_mass_alone": 0.16, "by_their_bonds_alone": 16, "in_the_pure_crystal": 90}, "6 THz": {"by_the_defects": 22, "by_their_mass_alone": 0.18, "by_their_bonds_alone": 23, "in_the_pure_crystal": 170}, "8 THz": {"by_the_defects": 40, "by_their_mass_alone": 0.11, "by_their_bonds_alone": 41, "in_the_pure_crystal": 230}}}, "lowest_resonance": {"frequency_THz": 6.9}, "the_guest's_neighbours": [{"to": "2 O", "distance_Å": 2.12, "stretching_constant_eV_per_Å2": 6.7}, {"to": "4 O", "distance_Å": 2.15, "stretching_constant_eV_per_Å2": 5.8}], "Sn's_neighbours_in_the_pure_crystal": [{"to": "6 O", "distance_Å": 2.07, "stretching_constant_eV_per_Å2": 7.8}], "principal_stiffnesses_against_moving_that_atom_alone_eV_per_Å2": {"In": [13.0, 19.0, 24.9], "Sn in the pure crystal": [20.3, 25.1, 33.6]}}, "HSE06": {"mean_conductivity_at_300_K_without_free_carriers_W_per_m_K": {"pure": 47.9, "1e17 per cm³": 47.9, "1e18 per cm³": 47.9, "1e19 per cm³": 47.6, "1e20 per cm³": 45.0, "1e21 per cm³": 33.3}, "defects_per_cm3_that_lower_it_by": {"a tenth": 1.8e+20, "half": "over 1e21"}, "with_1e20_defects_per_cm3": {"fall_at_300_K_percent": 6.0, "added_thermal_resistivity_at_300_K_m_K_per_kW": 1.3, "conductivity_at_300_K_with_part_of_the_scattering_W_per_m_K": {"the change of mass alone": 47.9, "the change of the bonds alone": 44.7}, "other_conductivities_W_per_m_K": {"across c, at 300 K": {"pure": 41.7, "with_defects": 39.3}, "along c, at 300 K": {"pure": 60.4, "with_defects": 56.5}, "at 200 K": {"pure": 82.1, "with_defects": 74.2}, "at 400 K": {"pure": 33.6, "with_defects": 32.2}, "at 600 K": {"pure": 21.0, "with_defects": 20.5}, "with boundaries that limit free paths to 20 nm, at 300 K": {"pure": 12.4, "with_defects": 11.7}, "with boundaries that limit free paths to 100 nm, at 300 K": {"pure": 24.1, "with_defects": 22.5}, "with boundaries that limit free paths to 1000 nm, at 300 K": {"pure": 38.1, "with_defects": 35.5}}, "below_which_half_of_the_heat_is_carried_by_relaxation_times_at_300_K": {"frequency_THz": {"pure": 3.1}, "free_path_nm": {"pure": 83}}, "mean_scattering_rates_of_phonons_at_300_K_per_ns": {"1.5 THz": {"by_the_defects": 0.095, "by_their_mass_alone": 0.00092, "by_their_bonds_alone": 0.099, "in_the_pure_crystal": 14}, "2 THz": {"by_the_defects": 0.35, "by_their_mass_alone": 0.0035, "by_their_bonds_alone": 0.39, "in_the_pure_crystal": 25}, "3 THz": {"by_the_defects": 7.3, "by_their_mass_alone": 0.031, "by_their_bonds_alone": 9.3, "in_the_pure_crystal": 51}, "4 THz": {"by_the_defects": 14, "by_their_mass_alone": 0.17, "by_their_bonds_alone": 15, "in_the_pure_crystal": 90}, "6 THz": {"by_the_defects": 21, "by_their_mass_alone": 0.18, "by_their_bonds_alone": 22, "in_the_pure_crystal": 170}, "8 THz": {"by_the_defects": 49, "by_their_mass_alone": 0.098, "by_their_bonds_alone": 50, "in_the_pure_crystal": 220}}}, "lowest_resonance": {"frequency_THz": 7.2}, "the_guest's_neighbours": [{"to": "2 O", "distance_Å": 2.12, "stretching_constant_eV_per_Å2": 6.4}, {"to": "4 O", "distance_Å": 2.14, "stretching_constant_eV_per_Å2": 5.8}], "Sn's_neighbours_in_the_pure_crystal": [{"to": "6 O", "distance_Å": 2.06, "stretching_constant_eV_per_Å2": 7.6}], "principal_stiffnesses_against_moving_that_atom_alone_eV_per_Å2": {"In": [13.2, 18.5, 25.2], "Sn in the pure crystal": [20.4, 24.5, 33.9]}}, "PBEsol": {"mean_conductivity_at_300_K_without_free_carriers_W_per_m_K": {"pure": 38.6, "1e17 per cm³": 38.6, "1e18 per cm³": 38.6, "1e19 per cm³": 38.4, "1e20 per cm³": 36.3, "1e21 per cm³": 26.8}, "defects_per_cm3_that_lower_it_by": {"a tenth": 1.9e+20, "half": "over 1e21"}, "with_1e20_defects_per_cm3": {"fall_at_300_K_percent": 5.9, "added_thermal_resistivity_at_300_K_m_K_per_kW": 1.6, "conductivity_at_300_K_with_part_of_the_scattering_W_per_m_K": {"the change of mass alone": 38.6, "the change of the bonds alone": 36.1}, "other_conductivities_W_per_m_K": {"across c, at 300 K": {"pure": 33.7, "with_defects": 31.9}, "along c, at 300 K": {"pure": 48.3, "with_defects": 45.2}, "at 200 K": {"pure": 65.4, "with_defects": 59.1}, "at 400 K": {"pure": 27.1, "with_defects": 25.9}, "at 600 K": {"pure": 16.9, "with_defects": 16.5}, "with boundaries that limit free paths to 20 nm, at 300 K": {"pure": 10.9, "with_defects": 10.4}, "with boundaries that limit free paths to 100 nm, at 300 K": {"pure": 20.7, "with_defects": 19.3}, "with boundaries that limit free paths to 1000 nm, at 300 K": {"pure": 31.4, "with_defects": 29.3}}, "below_which_half_of_the_heat_is_carried_by_relaxation_times_at_300_K": {"frequency_THz": {"pure": 3.0}, "free_path_nm": {"pure": 68}}, "mean_scattering_rates_of_phonons_at_300_K_per_ns": {"1.5 THz": {"by_the_defects": 0.12, "by_their_mass_alone": 0.0011, "by_their_bonds_alone": 0.13, "in_the_pure_crystal": 19}, "2 THz": {"by_the_defects": 0.54, "by_their_mass_alone": 0.0046, "by_their_bonds_alone": 0.63, "in_the_pure_crystal": 33}, "3 THz": {"by_the_defects": 18, "by_their_mass_alone": 0.062, "by_their_bonds_alone": 20, "in_the_pure_crystal": 65}, "4 THz": {"by_the_defects": 11, "by_their_mass_alone": 0.11, "by_their_bonds_alone": 12, "in_the_pure_crystal": 110}, "6 THz": {"by_the_defects": 48, "by_their_mass_alone": 0.088, "by_their_bonds_alone": 48, "in_the_pure_crystal": 170}, "8 THz": {"by_the_defects": 24, "by_their_mass_alone": 0.15, "by_their_bonds_alone": 25, "in_the_pure_crystal": 310}}}, "lowest_resonance": {"frequency_THz": 6.3}, "the_guest's_neighbours": [{"to": "2 O", "distance_Å": 2.12, "stretching_constant_eV_per_Å2": 6.4}, {"to": "4 O", "distance_Å": 2.14, "stretching_constant_eV_per_Å2": 5.7}], "Sn's_neighbours_in_the_pure_crystal": [{"to": "6 O", "distance_Å": 2.07, "stretching_constant_eV_per_Å2": 7.3}], "principal_stiffnesses_against_moving_that_atom_alone_eV_per_Å2": {"In": [12.3, 17.7, 23.7], "Sn in the pure crystal": [18.6, 22.7, 31.2]}}}, "agreement": "At 300 K, 1e20 of these defects per cm³ lower the mean conductivity by 6.5% in r²SCAN, 6% in HSE06 and 5.9% in PBEsol. So the methods roughly agree on the added resistivity, whose largest value is 1.22 times the smallest. Beside that of the Sn that it replaces, the guest's mean stiffness is 28% lower in r²SCAN, 28% lower in HSE06 and 26% lower in PBEsol. In every method the change of the bonds alone scatters more than that of mass. The lowest resonance is at 6.9 THz in r²SCAN, 7.2 THz in HSE06 and 6.3 THz in PBEsol.", "structure": {"host": {"cell_in_Å": {"r²SCAN": {"a": 4.765, "c": 3.207}, "HSE06": {"a": 4.756, "c": 3.194}, "PBEsol": {"a": 4.772, "c": 3.216}}, "sites_in_r²SCAN": [["Sn", "2a", 0.0, 0.0, 0.0], ["O", "4f", 0.3058, 0.3058, 0.0]], "starting_structure": "a measured one from the Crystallography Open Database"}, "the_guest's_place_in_r²SCAN_as_fractions_of_the_cell": [0.0, 0.0, 0.0], "nearby_atoms_in_r²SCAN_in_Å_from_the_guest_with_x_along_a_and_y_in_the_plane_of_a_and_b": [["In", 0.0, 0.0, 0.0], ["O", 1.5, 1.5, 0.0], ["O", -1.5, -1.5, 0.0], ["O", 0.95, -0.95, 1.68], ["O", -0.95, 0.95, 1.68], ["O", 0.95, -0.95, -1.68], ["O", -0.95, 0.95, -1.68], ["Sn", 0.0, 0.0, 3.2], ["Sn", 0.0, 0.0, -3.2]]}, "notes": {"on all the methods": ["These values are for this defect alone, spread at random, with no clusters or precipitates. The higher concentrations may be far more than the crystal can dissolve.", "A charged defect comes with free carriers or with other defects that balance its charge, and their own scattering is left out, as is any heat that carriers conduct. For a shallow dopant, the free carriers can scatter more than the dopant does.", "The charge's pull on the ions is included only within the supercell. In 16 tests in r²SCAN, carrying it on to 11 Å by Coulomb's law typically raised the added resistivity by about 10% (from −4 to +21%), so it's probably a little low here, unless other charges screen that pull. The rates at the lowest frequencies typically rose by half, and at most nearly threefold, while some others fell. In 56 more tests it moved the lowest resonance by over 10% in about a tenth, and at most by a factor of two.", "Spin–orbit coupling is left out.", "In r²SCAN, the added resistivity at 1e20 per cm³ changes by 1.8% without the finest mesh of wavevectors, by relaxation times, and by 7.1% if the second neighbours' own force constants come from the strain alone.", "The pure crystal's own force constants and scattering rates were calculated once beforehand, in 563 core-hours, which the runs below leave out.", "VASP prints its BRMIX warning once in a charged cell's first, rough run, since that starts from neutral atoms' density. That one is harmless."]}, "run_times": ["r²SCAN relaxation in VASP (72 atoms): 376 s on 16 vCPUs (AMD EPYC).", "r²SCAN force constants in VASP (72 atoms): 1,840 s on 16 vCPUs (AMD EPYC).", "the change in the force constants, and the supercell's stability, 4 runs: 1 to 3 s each on 4 vCPUs (AMD EPYC, Intel Xeon).", "r²SCAN relaxation in VASP (192 atoms): 3,018 s on 32 vCPUs (AMD EPYC).", "r²SCAN force constants in VASP, 3 runs (192 atoms): 2,528 to 3,453 s each on 32 vCPUs (AMD EPYC).", "the T-matrix, and the Boltzmann equation in phono3py, 3 runs: 207 to 226 s each on 16 vCPUs (AMD EPYC, Intel Xeon).", "the scattering's phase shifts, for any resonances, 3 runs: 64 to 78 s each on 16 vCPUs (AMD EPYC, Intel Xeon).", "HSE06 relaxation in VASP (72 atoms): 505 s on 32 vCPUs (AMD EPYC).", "HSE06 force constants in VASP, 3 runs (72 atoms): 922 to 1,608 s each on 32 vCPUs (AMD EPYC, Intel Xeon).", "PBEsol relaxation in VASP (72 atoms): 138 s on 16 vCPUs (AMD EPYC).", "PBEsol force constants in VASP (72 atoms): 663 s on 16 vCPUs (Intel Xeon)."]}